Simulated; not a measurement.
{"formula": "Sr2Au6ZnAl", "space_group": "C2/m", "property": "Bader charges", "method": {"name": "r²SCAN, with Bader's analysis of the density", "program": "our DFT code", "known_error": "In our tests on over 100 crystals, our DFT code's and VASP's mean charges of an element differed by 0.01 e in the median, and by about 0.3 e at most, in perchlorates, where our DFT code's match a calculation with all the electrons."}, "notes": ["Sites are numbered by element in the order of the structure's list, and are given only where an element's atoms differ by 0.05 e or more.", "A Bader charge is not an oxidation state: in a salt it's usually smaller, and in an alloy it also counts how the atoms share the space.", "Our own script averages the atoms' charges, and gives any maximum of the density on a bond between two like atoms of a non-metal or metalloid to those atoms.", "Electrons between the atoms, as in an electride, count as an atom's unless the density has a maximum there.", "The values leave out spin–orbit coupling."], "values": {"mean_charges_e": {"Sr": 1.5, "Au": -0.88, "Zn": 0.42, "Al": 1.89}, "charges_of_unlike_sites_e": {"Au1": -0.84, "Au2": -0.91}, "mean_basin_volumes_Å3": {"Sr": 20.0, "Au": 28.2, "Zn": 14.6, "Al": 7.5}}, "structure": {"cell": {"a": 12.635, "b": 5.699, "c": 8.612, "beta": 131.81}, "sites": [["Sr", "4i", 0.2549, 0, 0.8053], ["Au", "4i", 0.2492, 0, 0.3723], ["Au", "8j", 0.0124, 0.2478, 0.267], ["Zn", "2a", 0, 0, 0], ["Al", "2d", 0, 0.5, 0.5]], "relaxed_in": "r²SCAN", "starting_structure": "a calculated one from the Alexandria database"}, "ground_state": {"method": "r²SCAN", "program": "our DFT code", "energy_above_hull_meV_per_atom": 79, "magnetic_order": "none"}, "run_times": {"this_property": ["Our DFT code, r²SCAN single point with Bader charges (10 atoms, 384 k-points): 19 s on 16 vCPUs (Intel Xeon)."]}}